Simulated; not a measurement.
{"formula": "V2CSb", "space_group": "R-3m", "property": "magnetic moments under pressure", "method": {"name": "r²SCAN, from cells of slightly less and more volume with the shape and atoms relaxed, at 0 K", "program": "dft", "known_error": "In our tests of r²SCAN on three strongly magnetic metals, the net moment's fall with pressure was within 12% of the measured one in two of them, but three times too small in YFe₂, and in 29 crystals whose d ln m/d ln V was 1 or more, another meta-GGA found no magnetic order in half, and typically differed by a factor of two in the rest."}, "notes": ["The values leave out spin–orbit coupling.", "The remaining notes are on the crystal's structure and ground state.", "r²SCAN can give a metal moments that are too large, or that the real one lacks, and can choose the wrong order."], "values": {"log_moment_slope_with_log_volume": 3.08, "hydrostatic_bulk_modulus_GPa": 148}, "structure": {"cell": {"a": 3.164, "c": 19.078}, "sites": [["V", "6c", 0, 0, 0.2836], ["C", "3a", 0, 0, 0], ["Sb", "3b", 0, 0, 0.5]], "relaxed_in": "r²SCAN", "starting_structure": "a calculated one from the Alexandria database"}, "ground_state": {"method": "r²SCAN", "program": "dft", "energy_above_hull_meV_per_atom": 96, "magnetic_order": "antiferromagnetic"}, "notes_on_the_results": {"notes": ["With 2% less and more volume (steps of 0.02 in ln V), and the shape and atoms relaxed, in the same magnetic order, the pressure changes by +3.11 and −2.81 GPa, which is a bulk modulus of 148 GPa. Each 1% of volume changes a by 0.31% and c by 0.37%.", "The integral of the spin density's size, which is 0.50 μB per atom, changes by −6.18% when squeezed and by +6.15% when stretched, so d ln m/d ln V is 3.08."]}, "run_times": {"this_property": ["r²SCAN relaxation in a fixed cell, 5 runs (8 atoms, 1,024 k-points, spin-polarised): from 21 s to 31 s (both of those: 3 steps) on 16 vCPUs (Intel Xeon), summing to 2.1 min."]}}